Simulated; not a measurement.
{"formula": "Sn2O(C4O4)·H2O", "space_group": "C2/m", "property": "electronic permittivity and Born charges", "method": {"name": "HSE06 perturbation theory, with the ions held, on the structure from r²SCAN+rVV10", "program": "dft", "known_error": "In our tests of HSE06 on 19 crystals without moments, the electronic permittivity was typically 2% from the measured one, and at worst 35% too low, but no tested crystal was molecular or hydrogen-bonded."}, "notes": ["The indices and the reflectance, at normal incidence, hold well below the gap and above the vibrations, and the polarisability is by Clausius and Mossotti's relation. A single permittivity is a mean over directions, and the single index and the reflectance follow from the mean electronic permittivity. The principal indices are listed lowest first, and the birefringence is their spread.", "Tensors have x along a and y in the plane of a and b, and a Born tensor is that of the atom at its site's listed position, with a row for each direction of the field. An element's sites are numbered in the structure's order.", "The structure's stability wasn't tested in HSE06.", "The values leave out spin–orbit coupling.", "The remaining notes are on the crystal's structure and ground state.", "The gap in r²SCAN+rVV10 is typically 20 to 30% too narrow, by our tests."], "structure": {"cell": {"a": 12.431, "b": 7.805, "c": 8.211, "beta": 120.61}, "sites": [["Sn", "4g", 0, 0.2129, 0], ["Sn", "4i", 0.3091, 0, 0.1587], ["H", "8j", 0.1193, 0.3966, 0.46], ["C", "8j", 0.1163, 0.0936, 0.4726], ["C", "8j", 0.1834, 0.0935, 0.6798], ["O", "4i", 0.1179, 0, 0.0463], ["O", "4i", 0.3448, 0, 0.4594], ["O", "8j", 0.0755, 0.2088, 0.3491], ["O", "8j", 0.2264, 0.2039, 0.8085]], "relaxed_in": "r²SCAN+rVV10", "starting_structure": "a measured one from the Crystallography Open Database"}, "values": {"electronic_permittivity": 4.04, "refractive_index": 2.01, "principal_refractive_indices": [1.812, 2.074, 2.13], "birefringence": 0.318, "reflectance_below_the_gap": 0.113, "electronic_polarisability_Å3_per_formula_unit": 20.6, "electronic_permittivity_tensor": [[3.28, 0, 0.04], [0, 4.54, 0], [0.04, 0, 4.3]], "born_charges_e": [{"site": "Sn1", "mean": 3.11, "tensor": [[2.47, 0, 0.04], [0, 3.03, 0], [0.15, 0, 3.84]]}, {"site": "Sn2", "mean": 3.33, "tensor": [[3.1, 0, 0.08], [0, 3.76, 0], [-0.12, 0, 3.11]]}, {"site": "H", "mean": 0.74, "tensor": [[0.38, -0.05, 0.07], [0.09, 1.45, 0.62], [0.11, 0.39, 0.41]]}, {"site": "C1", "mean": 1.0, "tensor": [[0.32, 0.05, 0.03], [0.17, 1.38, -2.41], [-0.02, -2.78, 1.3]]}, {"site": "C2", "mean": 1.12, "tensor": [[0.11, 0.19, 0.05], [0.16, 1.49, 3.06], [-0.07, 2.83, 1.78]]}, {"site": "O1", "mean": -2.4, "tensor": [[-3.36, 0, -0.9], [0, -2.63, 0], [-0.93, 0, -1.21]]}, {"site": "O2", "mean": -1.48, "tensor": [[-0.96, 0, 0.3], [0, -1.76, 0], [0.45, 0, -1.72]]}, {"site": "O3", "mean": -1.96, "tensor": [[-0.57, -0.03, 0.2], [-0.13, -2.35, 1.34], [0.25, 1.53, -2.94]]}, {"site": "O4", "mean": -2.19, "tensor": [[-0.85, -0.02, -0.12], [0.23, -3.16, -1.77], [-0.04, -1.58, -2.55]]}]}, "ground_state": {"method": "r²SCAN+rVV10", "program": "dft", "energy_above_hull_meV_per_atom": 324, "magnetic_order": "none"}, "notes_on_the_results": {"notes": ["Light that passes straight through the layers has indices of 2.056 and 2.130, which differ by 0.074."]}, "run_times": {"this_property": ["HSE06 single point (28 atoms, 16 k-points): 16 s on 16 vCPUs (Intel Xeon).", "HSE06 DFPT permittivity and Born charges with their ground state (28 atoms, 16 k-points, further k-points of its own for the field's response): 1.9 min on 16 vCPUs (Intel Xeon).", "Together these used 35 vCPU-minutes."]}}